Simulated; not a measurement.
{"formula": "FePO4·2H2O", "space_group": "P2_1/c", "property": "lattice thermal conductivity", "of": {"temperature_K": 600}, "method": {"name": "the phonons' Boltzmann equation with three-phonon, four-phonon and isotope scattering but none by spins, and wave-like tunnelling between branches, on forces from r²SCAN+U", "program": "The DFT code, phono3py 4.13 and FourPhonon 1.3, with our own scripts for the force constants", "known_error": "In our tests near 300 K, some in PBEsol, crystals that were too anharmonic for this method or had imaginary modes came out at 0.3 to 4 times the measured value."}, "notes": ["The forces are those of the antiferromagnetic state that was calculated, at 0 K. Heat that the spins carry is left out, and so is their scattering of phonons. That scattering would lower the lattice's part, above all where the spins are disordered. In our test at 300 K, MnF₂, MnO and MnTe, and NiO and Fe₂O₃ with a U, came out at 0.7 to 1.4 times their measured conductivities, but Cr₂O₃ at 3.4 times.", "An element's sites are numbered in the order in which the structure lists them.", "Wavevectors q are in the reciprocal axes of the conventional cell.", "The remaining notes are on the crystal's structure and ground state.", "In our tests on oxides, the gap in r²SCAN with a U missed measured ones by 0.5 eV on average, and was about as often too wide as too narrow.", "r²SCAN+U can choose the wrong magnetic order, or give one to a crystal that really has none."], "caution": "Some of these results are doubtful; see the notes after them.", "structure": {"cell": {"a": 5.26, "b": 10.019, "c": 9.917, "beta": 119.45}, "sites": [["Fe", "4e", 0.1245, 0.1749, 0.2097], ["H", "4e", 0.0898, 0.0372, 0.7471], ["H", "4e", 0.3483, 0.1567, 0.519], ["H", "4e", 0.3618, 0.5582, 0.2958], ["H", "4e", 0.4072, 0.6846, 0.0239], ["P", "4e", 0.2625, 0.6432, 0.673], ["O", "4e", 0.0591, 0.6721, 0.7402], ["O", "4e", 0.1438, 0.7081, 0.5124], ["O", "4e", 0.1488, 0.5575, 0.2506], ["O", "4e", 0.2869, 0.0093, 0.1632], ["O", "4e", 0.4036, 0.1398, 0.4399], ["O", "4e", 0.4342, 0.2038, 0.7181]], "relaxed_in": "r²SCAN+U (U = 2.5 eV on Fe)", "starting_structure": "a measured one from the Crystallography Open Database"}, "values": {"conductivity_W_per_m_K": null}, "ground_state": {"method": "r²SCAN+U", "program": "dft", "energy_above_hull_meV_per_atom": 0, "magnetic_order": "antiferromagnetic"}, "notes_on_the_results": {"notes": ["The conductivity isn't settled, since the calculation gives its phonons a mean width of 28.4% of their frequencies, counting none as over 100%, which is too wide for the method, whose limit is 8%. That width may be the method's error, since the crystal has stiff bonds, with phonons up to 3553 cm⁻¹, and where such bonds swing, as in a molecular ion, this method can overstate four-phonon scattering. Without four-phonon scattering, whose calculated rates are unsure once they are so high, the mean width would be 5.7%. The fitted force constants give no imaginary phonon.", "The solution itself came to 1.60 W/(m K), as a mean over directions. That and the figures below may be far off, and count as no values. In our tests, crystals that were too anharmonic mostly came out at 0.4 to 0.9 times their measured conductivities, but CuI at 4 times. The force constants were fitted to the forces in 70 randomly displaced supercells, with Born charges found by perturbation theory with PBEsol+U, on the crystal as relaxed in that, with a U of 3.5 eV on Fe.", "By direction, the solution came to 2.03 W/(m K) along a, 1.35 along b and 1.56 along c, and its principal values are 1.35, 1.41 and 2.03. The lowest lies along b.", "The heat capacity is 3.25 MJ/(m³ K). In displacements as large as classical thermal motion's, the cubic forces are 23% of the harmonic ones. The strongest bonds set that figure, which says little of a loosely held atom. Over all the modes, most of which carry little heat, the phonons' widths are on average 28.4% of their frequencies, and would be 5.7% without four-phonon scattering. Four-phonon collisions make 49% of the scattering of those that carry the heat.", "Half of the heat is carried by phonons below 69 cm⁻¹, and nine tenths below 204, in a spectrum that reaches 3553 and whose widest gap runs from 1658 to 3147. Half is carried by free paths of over 3.1 nm, in modes that hold 0.59% of the heat capacity. Half is carried by phonons that are faster than 2.9 km/s, and half by those that live longer than 0.88 ps. These medians follow whichever modes still carry the heat, so more scattering can raise them.", "By frequency, in steps of 50 cm⁻¹ from zero, the shares of the heat are 28, 43, 12, 6, 3 and 3%, with 5% above 300. By branch, counted from the lowest at each wavevector, the first 6 carry 27, 24, 4, 8, 7 and 2%, and the other 138 together 28%.", "These are the 8 modes with the largest shares of the heat on this mesh of 63 wavevectors, each with its number of equivalent wavevectors, its frequency, speed and lifetime, and their joint share: branch 1 at q = (1/7, 0, −1/3), ×2, 45 cm⁻¹, 3.9 km/s, 3.1 ps, 6.4%; branch 4 at q = (1/7, 0, 0), ×2, 73 cm⁻¹, 6.5 km/s, 0.97 ps, 4.7%; branch 2 at q = (1/7, 0, 0), ×2, 41 cm⁻¹, 3.8 km/s, 2.7 ps, 4.5%; branch 1 at q = (0, 0, 1/3), ×2, 39 cm⁻¹, 3.0 km/s, 3.2 ps, 4.2%; branch 2 at q = (1/7, 0, −1/3), ×2, 50 cm⁻¹, 3.7 km/s, 2.1 ps, 4.1%; branch 1 at q = (1/7, 0, 0), ×2, 38 cm⁻¹, 3.6 km/s, 2.4 ps, 3.6%; branch 1 at q = (0, 1/3, 1/3), ×4, 59 cm⁻¹, 3.3 km/s, 1.4 ps, 3.6%; branch 2 at q = (0, 1/3, 1/3), ×4, 67 cm⁻¹, 3.4 km/s, 1.1 ps, 3.0%. The modes nearest Γ also stand for the longer waves that the mesh misses, so their shares, and those of the lowest frequencies, depend on the mesh. The four-phonon rates are sampled at random, so the lifetime and share of a mode that is scattered mostly that way can be far off.", "It would be 33% higher without four-phonon scattering, the same with one isotope of each element, and the same by relaxation times, which treat every collision as resisting the flow. Tunnelling between modes gives 75% of it, or 1.2 W/(m K), which is left out of the shares of the heat above. Our own correction for the longest sound waves, which phono3py's mesh samples poorly, gives 6% of the conductivity. In grains of 100 nm, whose walls scatter every phonon, it is 1.58 W/(m K), or 99% as much. That includes 1.2 W/(m K) of tunnelling, which was calculated again with the walls' scattering added to the modes' widths. Of the heat in those grains, tunnelling aside, half is carried below 72 cm⁻¹ and nine tenths below 210, and the lowest three branches carry 54%. With tunnelling, the conductivity within such a grain is 2.00 W/(m K) along a, 1.34 along b and 1.53 along c. Tunnelling isn't calculated again for the mean values without four-phonon scattering and with one isotope of each element, but is held at 1.2 W/(m K).", "By the fitted force constants, the lowest optical mode at Γ is 51 cm⁻¹, with 59% of its kinetic energy on O (18% on O3 and 14% on O1) and 32% on Fe; and the lowest mode of the waves that double the cell, at q = (0, 1/2, 0), is 45 cm⁻¹, with 57% of its kinetic energy on O (17% on O3 and 11% on O1), 29% on Fe and 12% on P. A mode can be low because its atoms are heavy, so these shares needn't show which atom is held most loosely.", "At 600 K its phonons are strongly damped. Heat then also shifts their frequencies, which is left out, and can change the value by a third or more. The widths and the four-phonon share may be too high, and the conductivity too low, since the crystal has stiff bonds, with phonons up to 3553 cm⁻¹, and where such bonds swing, as in a molecular ion, this method can overstate four-phonon scattering. Hydrogen's zero-point motion is large, and its effect on the force constants is left out. In our test, r²SCAN gave LiH 1.5 times its measured conductivity, and NaH 3 times a pressed pellet's.", "A separate calculation of its harmonic spectrum, by frozen waves, found no imaginary mode at its own wavevectors.", "The remaining notes are on the crystal's structure and ground state.", "The crystal's relaxation moved far from the starting structure."]}, "run_times": {"this_property": ["Drawing of randomly displaced supercells: 5 s on 4 vCPUs (AMD EPYC).", "r²SCAN+U single point, 74 runs (spin-polarised): from 13 s (144 atoms, 3 k-points) to 3.2 min (240 atoms, 4 k-points) on 16 vCPUs, summing to 66 min.", "PBEsol+U single point, 2 runs (48 atoms, spin-polarised): 15 s (24 k-points) and 17 s (84 k-points) on 16 vCPUs.", "PBEsol+U relaxation (48 atoms, 24 k-points, spin-polarised, 8 steps): 23 s on 16 vCPUs (AMD EPYC).", "PBEsol+U single point with band energies, 3 runs (48 atoms, 84 k-points, spin-polarised): from 24 s (bands at 15 k-points) to 78 s (bands at 74 k-points) on 16 vCPUs, summing to 2.4 min.", "PBEsol+U DFPT permittivity and Born charges with their ground state (48 atoms, 45 k-points, further k-points of its own for the field's response, spin-polarised): 3.1 min on 16 vCPUs (Intel Xeon).", "phono3py and FourPhonon, phonon Boltzmann transport with three-phonon scattering and randomly sampled four-phonon processes, after a fit of force constants to given forces (48 atoms, 63 three-phonon q-points): 21 min on 16 vCPUs (AMD EPYC).", "Together these used 25 vCPU-hours."]}}